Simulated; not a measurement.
{"formula": "Zr3GeC2", "space_group": "P6_3/mmc", "property": "relaxed structure and formation energy", "method": {"name": "r²SCAN", "program": "dft", "known_error": "On alloys and other crystals with few anions or none in our tests, it missed measured formation enthalpies by 0.05 eV per atom and volumes by 1.5% on average. Its competing phases and elements may have used one too. Put on one zero, their energies agreed within 0.13 meV per atom in nine of ten, but about one magnetic run in fifty ended in another state."}, "notes": ["A learned potential took the relaxation's first steps, and DFT finished it. No distortion of lower symmetry was looked for, except any that an order of spins or orbitals brings, so the crystal may be unstable against one.", "The hull is built from a list of measured and predicted phases of these elements, in the same method. Most of those were relaxed by a learned potential and then loosely by DFT, which in a few left the potential's cell as it was.", "In our tests the cohesive energies of 22 transition metals missed by 0.4 eV per atom on average, and a compound carries its elements' errors in proportion.", "The states at the Fermi level are averaged over about 0.1 eV.", "A label such as Zr1 counts that element's sites, in the structure's order.", "The formation energy is relative to ω-Zr (lower in r²SCAN than its usual form), diamond Ge and graphite.", "Our list of phases has no other structure of this formula, so none was compared."], "structure": {"cell": {"a": 3.356, "c": 18.98}, "sites": [["Zr", "2a", 0, 0, 0], ["Zr", "4f", "1/3", "2/3", 0.1368], ["Ge", "2b", 0, 0, 0.25], ["C", "4f", "1/3", "2/3", 0.5739]], "relaxed_in": "r²SCAN", "before_relaxation": {"source": "a calculated one from the Alexandria database", "space_group": "P6_3/mmc", "cell": {"a": 3.366, "c": 19.051}, "sites": [["Zr", "2a", 0, 0, 0], ["Zr", "4f", "1/3", "2/3", 0.1371], ["Ge", "2b", 0, 0, 0.25], ["C", "4f", "1/3", "2/3", 0.5737]]}}, "values": {"formation_energy_eV_per_atom": -0.967, "energy_above_hull_meV_per_atom": 0, "cohesive_energy_eV_per_atom": 7.0, "band_gap_eV": 0.0, "states_at_fermi_level_per_eV_per_atom": 0.26, "unenhanced_sommerfeld_coefficient_mJ_per_K2_per_mol_of_atoms": 0.62, "density_g_per_cm3": 6.64, "volume_Å3_per_atom": 15.43, "magnetic_order": "none", "dimensions_of_bonding": 3, "is_polar": false, "nearest_neighbours_Å": {"Zr–C": 2.28, "Zr–Ge": 2.89}, "neighbours": {"Zr1": "6 C at 2.39 Å and 12 Zr (6 at 3.24 and 6 at 3.36 Å) [ZrC₆ octahedron]", "Zr2": "3 C at 2.28 Å, 3 Ge at 2.89 Å and 9 Zr (3 at 3.24 and 6 at 3.36 Å)", "Ge": "6 Zr at 2.89 Å [distorted trigonal prism]", "C": "6 Zr (3 at 2.28 and 3 at 2.39 Å) [CZr₆ octahedron, angles 88 to 95°]"}, "shortest_distances_of_other_pairs_Å": {"Ge–Ge": 3.36}, "lowest_mixture_of_other_formulas": [{"formula": "Zr4GeC3", "space_group": "P6_3/mmc", "share_of_atoms": 0.889, "formation_energy_eV_per_atom": -0.979, "structure_is_from": "OQMD"}, {"formula": "ZrGe", "space_group": "Pnma", "share_of_atoms": 0.111, "formation_energy_eV_per_atom": -0.875, "structure_is_from": "the Materials Project"}], "energy_above_that_mixture_meV_per_atom": 0}, "notes_on_the_results": {"notes": ["Through its 6 C, Zr1 shares edges with 12 Zr, and corners with 6 Zr (Zr–C–Zr 176°). Through its 3 C, Zr2 shares edges with 3 Zr, and corners with 9 Zr (Zr–C–Zr 95 to 176°). That count leaves out Ge.", "The relaxed crystal is itself among the listed phases, one built by analogy with a form of Ti₃GeC₂.", "No lower state came from starting with parallel spins.", "Its electrons could fill whole bands, but these overlap the next by at least 1.62 eV."]}, "run_times": {"relaxation_and_ground_state": ["The learned potential PET-MAD, first guess at the structure, which DFT may not use (12 atoms): 15 s on 4 vCPUs (AMD EPYC).", "r²SCAN single point, 5 runs (12 atoms): from 11 s (242 k-points, light settings) to 19 s (98 k-points, spin-polarised) on 4 vCPUs (AMD EPYC), summing to 75 s.", "r²SCAN relaxation, 2 runs (12 atoms): 8 s (242 k-points, 5 steps) and 10 s (675 k-points, 3 steps) on 16 vCPUs (AMD EPYC).", "r²SCAN single point with band energies (12 atoms, 432 k-points, bands at 138 k-points): 11 s on 16 vCPUs (AMD EPYC).", "Together these used 14 vCPU-minutes."]}}